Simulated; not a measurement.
{"formula": "LaTa3O9", "space_group": "Pnma", "property": "point defect", "of": {"defect": "O vacancy", "site": ["O", "8d", 0.0271, 0.0327, 0.1565]}, "method": {"name": "DD-RSH-CAM supercell at one k-point, with the atoms held where r²SCAN left them after a search in PBEsol, and corrected for its size", "program": "VASP 6.6.1, with our DFT code for the band gap and the permittivities, and pydefect 0.10.1 for the correction", "known_error": "Seven anion vacancies' levels were 0.2 eV from measured ones on average."}, "notes": ["The remaining notes are on the crystal's structure and ground state.", "In a wide-gap oxide of Ti, V, Nb, Ta, Mo or W, the gap in r²SCAN is typically 0 to 15% below the measured edge of absorption, by our tests."], "caution": "Some of these results are doubtful; see the notes after them.", "values": {"host_band_gap_eV": 5.28, "stable_charges": [2, 0], "transition_levels": [{"charges": "+2/0", "above_valence_band_eV": 4.36, "below_conduction_band_eV": 0.92}]}, "structure": {"cell": {"a": 6.589, "b": 7.685, "c": 12.528}, "sites": [["La", "4c", 0.0486, 0.25, 0.5231], ["Ta", "4a", 0, 0, 0], ["Ta", "8d", 0.2188, 0.0022, 0.2836], ["O", "4c", 0.1918, 0.25, 0.3186], ["O", "4c", 0.2938, 0.25, 0.7959], ["O", "4c", 0.4364, 0.25, 0.5204], ["O", "8d", 0.0271, 0.0327, 0.1565], ["O", "8d", 0.0899, 0.017, 0.6657], ["O", "8d", 0.2165, 0.5278, 0.4568]], "relaxed_in": "r²SCAN", "starting_structure": "a measured one from the Crystallography Open Database"}, "ground_state": {"method": "r²SCAN", "program": "our DFT code", "energy_above_hull_meV_per_atom": 0, "magnetic_order": "none"}, "notes_on_the_results": {"notes": ["Charges from +2 to −2 were calculated, in a supercell of 104 atoms whose images lie 10.1 Å apart. There, at one mean-value k-point, away from Γ, VASP relaxed 15 defect structures with PBEsol, and then, with r²SCAN, the best at each charge that the defect held. A relaxation stops, often at its first step in the second functional, once it is predicted to gain under 4 meV more in the first or 8 meV in the second, and that gain is counted. One that runs out of steps may have up to 50 meV left. The size correction (after Kumagai and Oba) uses a static permittivity taken as 30 to over 200 by axis. In our DFT code's perturbation theory with r²SCAN a polar vibration is too near zero in frequency to fix the permittivity, and that vibration is taken as real and very soft. Of three sites it is on the one that is lowest at a charge of +2, by 1.45 and 1.48 eV in PBEsol. Its other charges were started only there, and on another site its levels may differ. Of the six sites that O has, only three were calculated.", "VASP then ran DD-RSH-CAM on four of the defect's structures and on the perfect cell, with the atoms held. Those are the states that were stable in r²SCAN or might become so, and the hybrid hasn't tested any other charge. The valence-band top is the perfect cell's highest level, moved by r²SCAN's step from its k-point to the true top, and the gap of 5.3 eV is DD-RSH-CAM's by our DFT code. These values leave out spin–orbit coupling, which narrows the ground state's gap by 0.03 eV. DD-RSH-CAM's share of exact exchange falls from 100% at short range to 19% at long range, which is the inverse of the crystal's electronic permittivity, and is half way between at 0.3 Å. Where a band edge is made of d levels whose shell isn't full, DD-RSH-CAM's gap can be far too wide: by 1 to 3 eV in the monoxides from MnO to NiO (Liu et al., 2020, J. Phys.: Condens. Matter 32, 015502). In our tests it is 0.7 eV too wide in TiO₂, whose shell is empty, and in LiCoO₂, whose cobalt has no moment, it is 6.5 eV where HSE06 gives 4.2.", "As the Fermi level rises through the gap, the defect's charge goes from +2 to 0. (+2/0) lies 4.36 eV above the valence-band top and 0.92 eV below the conduction-band bottom. It takes more than one electron at once (negative U), and there the charge +1 lies 0.24 eV higher. No negative state was found to be stable in the gap.", "Counting from the valence-band top, the study from r²SCAN's energies, in HSE06's gap of 4.3 eV, has (+2/0) at 3.61 eV. That puts (+2/0) 0.68 eV below HSE06's conduction-band bottom.", "At a charge of +2, one O atom nearby moves 2.1 Å, into the empty site (so that the vacancy is then on that atom's site), and then has 3 Ta at 2.05 to 2.16 Å. At a charge of 0, one O atom nearby moves 1.0 Å, to lie between two empty sites, and then has 2 Ta at 1.95 to 2.05 Å and 1 O at 2.35 Å.", "At a charge of 0, DD-RSH-CAM leaves a force of 0.8 eV/Å, net of any in the perfect cell, on an atom, so that state might gain up to some tenths of an eV by relaxing.", "At a charge of +2 the vacancy has moved from the site that is named to a neighbouring one, which may be of another kind. Only the nearest neighbours are listed, so longer bonds may be left out.", "Another form of this crystal is 4 meV per atom lower, so this one may be unstable to a distortion that this supercell can't hold."]}, "run_times": {"this_property": ["Our DFT code, r²SCAN DFPT permittivity and Born charges with their ground state (52 atoms, 18 k-points, further k-points of its own for the field's response): 1.9 min on 16 vCPUs (AMD EPYC).", "Our DFT code, RPA@r²SCAN dielectric matrix at one q-point with its ground state (52 atoms, 2 k-points, 2,646 empty bands, 100 eV screening cutoff): 3.9 min on 16 vCPUs (AMD EPYC).", "Our DFT code, DD-RSH-CAM single point (52 atoms, 8 k-points): 4.4 min on 16 vCPUs (AMD EPYC).", "Our DFT code, r²SCAN single point (52 atoms, 18 k-points): 13 s on 16 vCPUs (AMD EPYC).", "Our DFT code, HSE06 single point (52 atoms, 8 k-points): 3.9 min on 16 vCPUs (AMD EPYC).", "Our DFT code, r²SCAN single point with band energies (52 atoms, 32 k-points, bands at 4 k-points): 14 s on 16 vCPUs (AMD EPYC).", "Our DFT code, r²SCAN DFPT Γ-point phonons, permittivity and Born charges with their ground state (52 atoms, 18 k-points, further k-points of its own for the field's response): 5.3 min on 16 vCPUs (AMD EPYC).", "Our DFT code, r²SCAN DFPT Γ-point phonons with their ground state (52 atoms, 72 k-points): 11 min on 16 vCPUs (AMD EPYC).", "pydefect, finite-size charge corrections, 24 runs: 2 to 11 s each on 4 vCPUs, summing to 1.8 min.", "Its runs, timed or not, include those on the perfect crystal, and the semilocal search for the defect's structures."]}}